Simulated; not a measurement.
{"formula": "Na2NpI8", "space_group": "C2/m", "property": "relaxed structure and formation energy", "method": {"name": "r²SCAN+rVV10", "program": "dft", "known_error": "On compounds of Pa to Cm in our tests, with or without rVV10, it missed over 50 measured formation enthalpies by 0.07 to 0.08 eV per atom and 147 volumes by 2.2% on average."}, "notes": ["The values with spin–orbit coupling rest on a further run, with no atom moved and the spins started along c. All the others leave it out. With Pa to Cm we haven't tested the coupling's effect on the formation energy against measurement, and it can differ much between functionals and between programs.", "The hull is built from a list of measured and predicted phases of these elements, in the same method. Most of those were relaxed by a learned potential and then loosely by DFT, which in a few left the potential's cell as it was.", "In our tests the cohesive energies of Th to Cm missed by up to 1 eV per atom.", "The states at the Fermi level are averaged over about 0.1 eV.", "A label such as I1 counts that element's sites, in the structure's order.", "The formation energy is relative to bcc Na, α-Np and solid I₂.", "Our list of phases has no other structure of this formula, so none was compared.", "A partly filled 5f shell has several states in r²SCAN, and a calculation can end in one that is up to 0.1 eV per atom above the lowest, with another gap and another ranking of the magnetic orders.", "The moments on neptunium are the spins alone, without the orbital moment, which opposes the spin and is usually as large or larger. The real moments on neptunium, and their order, may be quite different, or they may vanish.", "Neptunium has no stable isotope, so this crystal is radioactive.", "r²SCAN+rVV10 can give a metal moments that are too large, or that the real one lacks, and can choose the wrong order."], "caution": "Some of these results are doubtful; see the notes after them.", "structure": {"cell": {"a": 13.292, "b": 11.73, "c": 6.281, "beta": 103.94}, "sites": [["Na", "4i", 0.282, 0, 0.8966], ["Np", "2a", 0, 0, 0], ["I", "4i", 0.2001, 0, 0.3443], ["I", "4i", 0.4936, 0, 0.7451], ["I", "8j", 0.1006, 0.1824, 0.7943]], "relaxed_in": "r²SCAN+rVV10", "before_relaxation": {"source": "a calculated one from the Alexandria database", "space_group": "C2/m", "cell": {"a": 13.155, "b": 12.804, "c": 6.684, "beta": 103.42}, "sites": [["Na", "4i", 0.2915, 0, 0.915], ["Np", "2a", 0, 0, 0], ["I", "4i", 0.1875, 0, 0.3379], ["I", "4i", 0.4969, 0, 0.7447], ["I", "8j", 0.099, 0.1641, 0.802]]}}, "values": {"formation_energy_eV_per_atom": -0.925, "energy_above_hull_meV_per_atom": 118, "cohesive_energy_eV_per_atom": 2.63, "band_gap_eV": 0.0, "states_at_fermi_level_per_eV_per_atom": 0.5, "unenhanced_sommerfeld_coefficient_mJ_per_K2_per_mol_of_atoms": 1.18, "density_g_per_cm3": 4.54, "volume_Å3_per_atom": 43.2, "magnetic_order": "ferromagnetic", "kind_of_order_is_decided_in_this_method": false, "net_moment_μB_per_formula_unit": 2.37, "formation_energy_with_spin_orbit_eV_per_atom": -0.935, "band_gap_with_spin_orbit_eV": 0.0, "states_at_fermi_level_with_spin_orbit_per_eV_per_atom": 0.5, "dimensions_of_bonding": 2, "is_polar": false, "nearest_neighbours_Å": {"Np–I": 2.98, "I–I": 3.12, "Na–I": 3.17}, "neighbours": {"Na": "6 I at 3.17 to 3.38 Å", "Np": "6 I (4 at 2.98 and 2 at 3.00 Å) [NpI₆ octahedron, angles 84 to 96°]", "I1": "1 Np at 3.00 Å and 2 Na at 3.25 and 3.38 Å", "I2": "2 I at 3.12 and 3.17 Å and 2 Na at 3.18 and 3.28 Å", "I3": "1 Np at 2.98 Å and 1 Na at 3.17 Å"}, "shortest_distances_of_other_pairs_Å": {"Na–Np": 3.96}, "lowest_mixture_of_other_formulas": [{"formula": "NaI", "space_group": "Fm-3m", "share_of_atoms": 0.364, "formation_energy_eV_per_atom": -1.472, "structure_is_from": "the Materials Project"}, {"formula": "NpI3", "space_group": "P6_3/m", "share_of_atoms": 0.364, "formation_energy_eV_per_atom": -1.396, "structure_is_by_analogy": true}, {"formula": "I2", "share_of_atoms": 0.273}], "energy_above_that_mixture_meV_per_atom": 118}, "notes_on_the_results": {"notes": ["DFT reaches this structure both by itself and after a learned potential has taken the relaxation's first steps. No distortion of lower symmetry was looked for, except any that an order of spins or orbitals brings, so the crystal may be unstable against one.", "Through its 6 I, Na shares a face with 1 Np, an edge with 1 Na, and corners with 2 Na (Na–I–Na 143°) and 1 Np. Through its 6 I, Np shares faces with 2 Na, and corners with 2 Na.", "The strongest bonds, judged by their lengths, form layers, and the shortest contact between those is I–I at 3.97 Å.", "The magnetic order is undecided, since the states that were compared may fill their orbitals differently.", "r²SCAN puts the filled 5f levels of neptunium too high and the empty ones too low, which can close a gap, and then makes its magnetic order unreliable. Such salts are usually insulators, so the real crystal may well have a gap."]}, "run_times": {"relaxation_and_ground_state": ["The learned potential PET-OMat, first guess at the structure, which DFT may not use (11 atoms): 13 s on 4 vCPUs (AMD EPYC).", "r²SCAN+rVV10 single point, 2 runs (11 atoms, 24 k-points, spin-polarised): 2.3 to 2.5 min each on 4 vCPUs (Intel Xeon).", "r²SCAN+rVV10 single point, 15 runs (spin-polarised, light settings): from 20 s (11 atoms, 48 k-points) to 3.3 min (11 atoms, 75 k-points) on 16 vCPUs, summing to 22 min.", "r²SCAN+rVV10 single point, 2 runs (22 atoms, spin-polarised): 8.9 min (48 k-points, light settings) and 13 min (108 k-points) on 32 vCPUs (Intel Xeon).", "r²SCAN+rVV10 relaxation, 7 runs (spin-polarised): from 2.0 min (11 atoms, 36 k-points, 4 steps) to 20 min (11 atoms, 75 k-points, 18 steps) on 16 vCPUs (Intel Xeon), summing to 61 min.", "r²SCAN+rVV10 relaxation, 2 runs (22 atoms, spin-polarised): 30 min (108 k-points, 5 steps) and 31 min (54 k-points, 8 steps) on 32 vCPUs (Intel Xeon).", "r²SCAN+rVV10 single point with band energies (11 atoms, 196 k-points, bands at 160 k-points, spin-polarised): 4.8 min on 16 vCPUs (Intel Xeon).", "r²SCAN+rVV10 single point with density of states (11 atoms, 45 k-points, 360-point k-mesh for the density of states, spin-polarised): 99 s on 16 vCPUs (Intel Xeon).", "r²SCAN+rVV10+SOC single point with density of states (11 atoms, 45 k-points, 360-point k-mesh for the density of states): 12 min on 16 vCPUs (Intel Xeon).", "Together these used 72 vCPU-hours."]}}